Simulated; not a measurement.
{"formula": "Mn2Cu3Ge", "space_group": "P6_3/mmc", "property": "relaxed structure and formation energy", "method": {"name": "r²SCAN", "program": "dft", "known_error": "On magnetic metals in our tests, it missed measured formation enthalpies by 0.08 eV per atom and volumes by 2% on average. Its competing phases and elements may have used one too. Put on one zero, their energies agreed within 0.13 meV per atom in nine of ten, but about one magnetic run in fifty ended in another state."}, "notes": ["A learned potential took the relaxation's first steps, and DFT finished it. No distortion of lower symmetry was looked for, except any that an order of spins or orbitals brings, so the crystal may be unstable against one.", "The hull is built from a list of measured and predicted phases of these elements, in the same method. Most of those were relaxed by a learned potential and then loosely by DFT, which in a few left the potential's cell as it was.", "In our tests the cohesive energies of 22 transition metals missed by 0.4 eV per atom on average, and a compound carries its elements' errors in proportion.", "The states at the Fermi level are averaged over about 0.1 eV.", "The formation energy is relative to antiferromagnetic δ-Mn (lower in r²SCAN than its usual form), fcc Cu and diamond Ge.", "Our list of phases has no other structure of this formula, so none was compared.", "The relaxed crystal is itself among the listed phases, one from the Materials Project.", "r²SCAN can give a metal moments that are too large, or that the real one lacks, and can choose the wrong order.", "r²SCAN's large moments on Mn made several metals' volumes over 5% too large in our tests."], "caution": "Some of these results are doubtful; see the notes after them.", "values": {"formation_energy_eV_per_atom": -0.117, "energy_above_hull_meV_per_atom": 0, "cohesive_energy_eV_per_atom": 3.79, "band_gap_eV": 0.0, "states_at_fermi_level_per_eV_per_atom": 0.34, "unenhanced_sommerfeld_coefficient_mJ_per_K2_per_mol_of_atoms": 0.81, "density_g_per_cm3": 7.71, "volume_Å3_per_atom": 13.4, "magnetic_order": "antiferromagnetic", "kind_of_order_is_decided_in_this_method": true, "net_moment_μB_per_formula_unit": 0.0, "dimensions_of_bonding": 3, "is_polar": false, "nearest_neighbours_Å": {"Cu–Cu": 2.37, "Cu–Ge": 2.43, "Mn–Cu": 2.79}, "neighbours": {"Mn": "9 Cu (3 at 2.79 and 6 at 2.85 Å), 3 Ge at 2.86 Å and 4 Mn (1 at 2.92 and 3 at 2.98 Å)", "Cu": "4 Cu (2 at 2.37 and 2 at 2.51 Å), 2 Ge at 2.43 Å and 6 Mn (2 at 2.79 and 4 at 2.85 Å) [icosahedron]", "Ge": "6 Cu at 2.43 Å and 6 Mn at 2.86 Å [icosahedron]"}, "shortest_distances_of_other_pairs_Å": {"Ge–Ge": 3.9}, "lowest_mixture_of_other_formulas": [{"formula": "Mn5Ge3", "space_group": "P6_3/mcm", "share_of_atoms": 0.444, "formation_energy_eV_per_atom": -0.193, "structure_is_from": "the Materials Project"}, {"formula": "MnCu4", "space_group": "I4/m", "share_of_atoms": 0.278, "formation_energy_eV_per_atom": -0.036, "structure_is_by_analogy": true}, {"formula": "Cu", "share_of_atoms": 0.278}], "energy_above_that_mixture_meV_per_atom": -21}, "structure": {"cell": {"a": 4.882, "c": 7.794}, "sites": [["Mn", "4f", "1/3", "2/3", 0.0624], ["Cu", "6h", 0.8286, 0.6572, 0.25], ["Ge", "2a", 0, 0, 0]], "relaxed_in": "r²SCAN", "before_relaxation": {"source": "a calculated one from the Materials Cloud three-dimensional crystals database, as copied in the data set Massive Atomic Diversity", "space_group": "P6_3/mmc", "cell": {"a": 4.815, "c": 7.669}, "sites": [["Mn", "4f", "1/3", "2/3", 0.0568], ["Cu", "6h", 0.8282, 0.6564, 0.25], ["Ge", "2a", 0, 0, 0]]}}, "notes_on_the_results": {"notes": ["In its magnetic order, a distortion strains the crystal by up to 0.7% and shifts atoms by up to 0.03 Å, which is averaged out in the structure that is given."]}, "run_times": {"relaxation_and_ground_state": ["r²SCAN single point, 7 runs (12 atoms, spin-polarised): from 9 s (320 k-points, light settings) to 21 s (8×8×8 k-mesh, light settings) on 4 vCPUs (AMD EPYC), summing to 1.7 min.", "r²SCAN single point, 8 runs (spin-polarised): from 13 s (12 atoms, 700 k-points) to 39 s (24 atoms, 256 k-points, light settings) on 16 vCPUs (AMD EPYC), summing to 3.1 min.", "r²SCAN relaxation, 5 runs (spin-polarised): from 12 s (12 atoms, 320 k-points, 6 steps) to 64 s (24 atoms, 280 k-points, 4 steps) on 16 vCPUs (AMD EPYC), summing to 2.5 min.", "r²SCAN single point with band energies (24 atoms, 280 k-points, bands at 156 k-points, spin-polarised): 76 s on 16 vCPUs (AMD EPYC).", "Together these used 1.9 vCPU-hours."]}}